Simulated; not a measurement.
{"formula": "Rb2MgSnTe4", "space_group": "I-42m", "property": "refractive index and optical absorption", "method": {"name": "r²SCAN+rVV10 by independent particles, moved to HSE06's gap, without excitons, local fields, phonons or spin–orbit coupling", "program": "dft", "known_error": "In our tests on 54 crystals with direct gaps over 1.2 eV, it missed the refractive index measured below the gap by 3% on average, while Abbe numbers were about a quarter too high, and absorption near the edge was often only half the measured."}, "notes": ["If p, d or f levels of Te form a band edge, spin–orbit coupling mixes them, which can brighten a weak or forbidden transition, though not one that parity forbids.", "The onsets share the error of HSE06's gap. In our tests on 150 semiconductors to which it gave 1 to 4 eV, HSE06 missed the measured gap by 0.3 eV on average, and was up to about 1 eV too narrow in ionic ones.", "Coordinates of k are in the reciprocal axes of the conventional cell.", "The remaining notes are on the crystal's structure and ground state.", "The gap in r²SCAN+rVV10 is typically 20 to 30% too narrow, by our tests.", "With spin–orbit coupling a gap in r²SCAN+rVV10 is usually too narrow, so it needn't be nearer the real one than the gap without."], "caution": "Some of these results are doubtful; see the notes after them.", "values": {"refractive_index_at_long_wavelengths": 2.49, "electronic_permittivity": 6.19, "refractive_index_at_589_nm": 2.81, "refractive_index_at_589_nm_by_polarisation": {"across c": 2.7, "along c": 3.02}, "birefringence_at_long_wavelengths": 0.23, "birefringence_at_589_nm": 0.319, "abbe_number": null, "onset_of_direct_absorption_at_1_per_μm_eV": 2.47, "onset_above_band_gap_eV": 0.71, "onset_of_direct_absorption_at_10_per_μm_eV": 2.67, "direct_absorption_at_589_nm_per_μm": 0.012, "efficiency_of_an_ideal_solar_cell_0.5_μm_thick_by_direct_absorption_percent": 9.9}, "structure": {"cell": {"a": 8.836, "c": 7.323}, "sites": [["Rb", "4c", 0, 0.5, 0], ["Mg", "2a", 0, 0, 0], ["Sn", "2b", 0, 0, 0.5], ["Te", "8i", 0.1704, 0.1704, 0.2571]], "relaxed_in": "r²SCAN+rVV10", "starting_structure": "a calculated one, made by putting other elements into a structure from the Materials Project or the Crystallography Open Database and relaxing it with the learned potential PET-OMat"}, "ground_state": {"method": "r²SCAN+rVV10", "program": "dft", "energy_above_hull_meV_per_atom": 0, "magnetic_order": "none"}, "notes_on_the_results": {"notes": ["Every transition is moved up by 0.46 eV, which makes the least direct gap 1.96 eV, as in HSE06. The band gap in HSE06 is 1.76 eV, and without phonons nothing is absorbed between the two.", "The transition across r²SCAN+rVV10's least direct gap, at the zone-boundary point k = (1, 0, 0), is forbidden or nearly so: its Kane energy 2|p|²/m is under 0.01 eV. The first transition at that point whose mean Kane energy is 1 eV or more lies 1.60 eV higher.", "Direct absorption that is under 1 per μm, but can still matter in a thick piece, begins at the least direct gap of 1.96 eV.", "The polarisations' onsets lie close together: their spread, from where one reaches 1 per μm to where all do, is 0.07 eV.", "Up to 9 eV, the mean ε₂, smoothed by 0.1 eV, has peaks of 6.9 at 3.0 eV, 10 at 4.7 eV and 10 at 6.0 eV.", "Light of 589 nm lies above the direct gap, so the index there is the real part of a complex one, which we haven't tested and which can change fast with the wavelength. The mean index rises by 0.5913 from 656 to 486 nm, for an Abbe number of 3.1, which doesn't count, since the crystal absorbs at or near those wavelengths.", "Sunlight (AM1.5G) offers 20.9 mA/cm² above the band gap of 1.76 eV, of which a film 500 nm thick on a mirror, with no reflection at its front, absorbs 7.5 by direct transitions. With only the radiative loss of a perfect absorber with that gap, a film's efficiency would be 9.9%.", "Spin–orbit coupling, which is left out, narrows the band gap by 0.24 eV, but hardly changes the least direct one."]}, "run_times": {"this_property": ["HSE06 single point with band energies (8 atoms, 45 k-points, bands at 4 k-points): 27 s on 16 vCPUs (AMD EPYC).", "r²SCAN+rVV10 single point with independent-particle optics (8 atoms, 4×4×4 k-mesh, 102 bands, k·p interpolation between the k-points): 61 s on 4 vCPUs (Intel Xeon).", "r²SCAN+rVV10 single point with independent-particle optics (8 atoms, 4×4×4 k-mesh, 1 k-point for the optics, 17 empty bands): 24 s on 4 vCPUs (Intel Xeon).", "Together these used 13 vCPU-minutes."]}}